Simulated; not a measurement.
{"formula": "CrRh4IrGa2", "space_group": "P4/mmm", "property": "Bader charges", "method": {"name": "r²SCAN, with Bader's analysis of the density", "program": "our DFT code", "known_error": "In our tests on over 100 crystals, our DFT code's and VASP's mean charges of an element differed by 0.01 e in the median, and by about 0.3 e at most, in perchlorates, where our DFT code's match a calculation with all the electrons."}, "notes": ["Sites are numbered by element in the order of the structure's list, and are given only where an element's atoms differ by 0.05 e or more.", "A Bader charge is not an oxidation state: in a salt it's usually smaller, and in an alloy it also counts how the atoms share the space.", "Our own script averages the atoms' charges, and gives any maximum of the density on a bond between two like atoms of a non-metal or metalloid to those atoms.", "Electrons between the atoms, as in an electride, count as an atom's unless the density has a maximum there.", "The values leave out spin–orbit coupling.", "The remaining notes are on the crystal's structure and ground state.", "r²SCAN puts the magnetic metals Cr, Fe and Co too low in energy beside many of their compounds, so one that has been made can seem unstable, most of all where that element is among its competing phases.", "r²SCAN can give a metal moments that are too large, or that the real one lacks, and can choose the wrong order."], "caution": "The crystal's structure or ground state is in some doubt; see the notes after the results.", "values": {"mean_charges_e": {"Cr": 0.98, "Rh": -0.43, "Ir": -0.41, "Ga": 0.58}, "charges_of_unlike_sites_e": {"Ga1": 0.75, "Ga2": 0.41}, "mean_basin_volumes_Å3": {"Cr": 9.7, "Rh": 15.3, "Ir": 16.6, "Ga": 11.0}}, "structure": {"cell": {"a": 3.886, "c": 7.244}, "sites": [["Cr", "1a", 0, 0, 0], ["Rh", "4i", 0, 0.5, 0.2431], ["Ir", "1d", 0.5, 0.5, 0.5], ["Ga", "1b", 0, 0, 0.5], ["Ga", "1c", 0.5, 0.5, 0]], "relaxed_in": "r²SCAN", "starting_structure": "a calculated one from the Open Quantum Materials Database"}, "ground_state": {"method": "r²SCAN", "program": "our DFT code", "energy_above_hull_meV_per_atom": 70, "magnetic_order": "antiferromagnetic", "kind_of_order_is_decided_in_this_method": false}, "notes_on_the_results": {"notes": ["The remaining notes are on the crystal's structure and ground state.", "The magnetic order is undecided, since the lowest states are too close to rank with confidence."]}, "run_times": {"this_property": ["Our DFT code, r²SCAN single point with Bader charges (16 atoms, 392 k-points, spin-polarised): 27 s on 16 vCPUs (AMD EPYC)."]}}